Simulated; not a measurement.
{"formula": "CaZrO3", "space_group": "Cmcm", "property": "electronic permittivity and Born charges", "method": {"name": "HSE06 perturbation theory, with the ions held, on the structure from r²SCAN", "program": "dft", "known_error": "In our tests of HSE06 on 19 crystals without moments, the electronic permittivity was typically 2% from the measured one, and at worst 35% too low."}, "notes": ["The indices and the reflectance, at normal incidence, hold well below the gap and above the vibrations, and the polarisability is by Clausius and Mossotti's relation. A single permittivity is a mean over directions, and the single index and the reflectance follow from the mean electronic permittivity. The principal indices are listed lowest first, and the birefringence is their spread.", "Tensors have x along a and y in the plane of a and b, and a Born tensor is that of the atom at its site's listed position, with a row for each direction of the field. An element's sites are numbered in the structure's order.", "The remaining notes are on the crystal's structure and ground state.", "The gap in r²SCAN is typically 20 to 30% too narrow, by our tests."], "caution": "Some of these results are doubtful; see the notes after them.", "structure": {"cell": {"a": 8.02, "b": 8.078, "c": 8.085}, "sites": [["Ca", "4c", 0, 0.0106, 0.25], ["Ca", "4c", 0, 0.4812, 0.25], ["Zr", "8d", 0.25, 0.25, 0], ["O", "8e", 0.1838, 0, 0], ["O", "8f", 0, 0.3112, 0.5529], ["O", "8g", 0.1878, 0.2582, 0.25]], "relaxed_in": "r²SCAN", "starting_structure": "a guess, made by putting other elements into another crystal's structure, and relaxing or resizing it with learned potentials"}, "values": {"electronic_permittivity": 4.0, "refractive_index": 2.0, "principal_refractive_indices": [1.989, 2.0, 2.009], "birefringence": 0.02, "reflectance_below_the_gap": 0.111, "electronic_polarisability_Å3_per_formula_unit": 7.81, "electronic_permittivity_tensor": [[4.0, 0, 0], [0, 4.03, 0], [0, 0, 3.95]], "born_charges_e": [{"site": "Ca1", "mean": 2.46, "tensor": [[2.51, 0, 0], [0, 2.29, 0], [0, 0, 2.58]]}, {"site": "Ca2", "mean": 2.45, "tensor": [[2.11, 0, 0], [0, 2.79, 0], [0, 0, 2.44]]}, {"site": "Zr", "mean": 5.64, "tensor": [[5.71, -0.38, 0.19], [0.46, 5.67, -0.04], [-0.55, 0.02, 5.53]]}, {"site": "O1", "mean": -2.71, "tensor": [[-1.87, 0, 0], [0, -4.42, 0], [0, -0.06, -1.82]]}, {"site": "O2", "mean": -2.69, "tensor": [[-4.28, 0, 0], [0, -1.94, -0.19], [0, -0.2, -1.86]]}, {"site": "O3", "mean": -2.69, "tensor": [[-1.87, 0.09, 0], [0, -1.84, 0], [0, 0, -4.36]]}]}, "measured": ["Measured on CaZrO3 (orthorhombic perovskite, Pnma): refractive index 2.05 (at 589 nm, least principal value).", "Measured on CaZrO3 (orthorhombic perovskite, Pnma): refractive index 2.06 (at 589 nm, greatest principal value)."], "ground_state": {"method": "r²SCAN", "program": "dft", "energy_above_hull_meV_per_atom": 35, "magnetic_order": "none"}, "notes_on_the_results": {"notes": ["Those differ slightly, which adds to the error of any difference between the runs, and can by itself fail a check.", "The field's k-mesh was a little too coarse. So HSE06's response is corrected by two thirds of the change that r²SCAN shows from that mesh to a converged one, since HSE06's electronic permittivity changed by about that share in our tests. Uncorrected, the mean electronic permittivity is 3.97.", "The structure's stability wasn't tested in HSE06. In r²SCAN a vibration at Γ is imaginary, at 107i cm⁻¹.", "The remaining notes are on the crystal's structure and ground state.", "The crystal lies 35 meV per atom above another structure of this formula, a measured one (COD 1532747) in space group Pnma."]}, "run_times": {"this_property": ["HSE06 single point (20 atoms, 16 k-points): 11 s on 16 vCPUs (AMD EPYC).", "HSE06 DFPT permittivity and Born charges with their ground state (20 atoms, 16 k-points): 8.7 min on 16 vCPUs (AMD EPYC).", "r²SCAN DFPT permittivity and Born charges with their ground state (20 atoms, 16 k-points): 45 s on 16 vCPUs (AMD EPYC).", "r²SCAN DFPT permittivity and Born charges with their ground state (20 atoms, 32 k-points, further k-points of its own for the field's response): 23 s on 16 vCPUs (AMD EPYC).", "Together these used 2.7 vCPU-hours."]}}